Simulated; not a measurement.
{"material": "amorphous SiO₂/largely crystalline HfO₂ with an oxide layer of 75% Mg and 25% Ga", "family": "dipole layers between amorphous silica and largely crystalline hafnia", "design": {"dopant": "Ga", "codopant": "Mg", "share": 75}, "added_cations_1e14_per_cm2": {"Ga": 1.81, "Mg": 5.44}, "method": "Learned potentials made this structure. NEP89 quenched the two films, and PET-MAD relaxed them, and then, with every mass set to 25 u, melted the middle of the stack at 5000 K, held it at 3200 K for 4.5 ps, cooled it to 1400 K in 9 ps and then to 100 K, and relaxed it. r²SCAN at 500 eV (PAW, Γ point, dipole correction) then relaxed it for up to 12 steps, towards 0.12 eV/Å. Atoms tagged 0 stayed where the potentials put them, and those tagged 2 moved as one body. The undoped stacks' and crystalline oxides' values were calculated beforehand in the DFT code, with the same PAW files. A threshold shift is the vacuum step of a blank, which is the same stack with a layer of HfO₂, less this stack's.", "check_against_measurements": "This method missed its check: for six elements, differences between mean shifts were 0.32 V off, where 0.25 was allowed and predicting no change gives 0.44. That supports a large change's direction, and not its size. The other quantities are unchecked. No measured shift was compared for Ga.", "limits": "There is no silicon channel, gate metal or fixed charge, and the layer was put at the interface by hand. The potentials have no explicit long-range electrostatics. PET-MAD's energies favour large dipoles more than r²SCAN's do, so it probably exaggerates differences between layers. The slab's free faces can set its gap. The melt's height is fixed by an assumed volume for each oxide, which the added thickness mostly repeats.", "note": "This is one small glass. Its step scatters from glass to glass by 0.6 to 1.2 V, depending on the layer, so only the mean of many is a prediction. A state's shares are as the DFT code divides it among the atoms, and another division would give other shares.", "zero_of_the_shifts": "The blank only adds HfO₂ to HfO₂, which should shift nothing, yet its vacuum step lies 0.26 ± 0.05 V from that of the stack with no layer, for an unknown cause. So the zero of these shifts is unsure by about that much, and those from the blank were mostly more negative than the measured ones. This layer's mean shift is negative from the blank and positive from the stack with no layer, so the calculation doesn't show which way it moves a threshold.", "threshold_shift_of_all_cells_V": {"mean": -0.257, "standard_error": 0.077, "cells": 128, "mean_from_the_stack_with_no_layer": 0.007}, "r2SCAN": {"vacuum_step_hafnia_less_silica_eV": -1.712, "slab_gap_eV": 3.573, "highest_filled_state_shares": {"O": 0.96, "Si": 0.03, "Hf": 0.0, "Mg": 0.01, "Ga": 0.0}, "lowest_empty_state_shares": {"O": 0.53, "Si": 0.01, "Hf": 0.37, "Mg": 0.05, "Ga": 0.04}, "threshold_shift_V": 0.072, "largest_force_left_eV_per_angstrom": 0.103, "dopants": {"Ga": {"effective_coordination_number": 3.98, "oxygen_bond_angstrom": 1.853, "share_of_its_oxygens_on_Si": 0.38, "share_of_its_oxygens_on_Hf": 0.62}, "Mg": {"effective_coordination_number": 4.13, "oxygen_bond_angstrom": 2.05, "share_of_its_oxygens_on_Si": 0.45, "share_of_its_oxygens_on_Hf": 0.55}}, "Si_O_Si_bridges": 44, "oxygens_on_one_Si": 9, "O_O_bonds": 0}, "HSE06_on_that_structure": {"vacuum_step_hafnia_less_silica_eV": -1.832, "slab_gap_eV": 4.666}, "structure_from_the_learned_potentials": {"cell_angstrom": [10.5, 10.5, 28.0], "elements": "O O Si O Si O Si O O O O Si O Si O O Si O O O O O O Si O O O O Si O O O Si Si Si O O Si O O Si O Si O O Si Si O O Si O Si Si O Si Si O O O O O O O O O O O Si O O Si Si O O Hf Hf O O O Hf Hf O O O O Hf Hf O Hf O Hf Hf O O O O O O O Hf Hf O O O O O O O O O Hf Hf O O O Hf Hf O O Hf O Hf O O O O Hf O Hf Hf O Hf Hf O O O O O Hf O Hf O O O Mg Mg Mg Ga Mg O Mg Ga Mg O O O O O O O O", "tags": "00001100111011010101000000110000100001011011001110101111010001100100101011122122111212212221211121221111211112211212122221222111222112221212122111111111111111111", "positions_angstrom": [[2.664, 7.051, 7.374], [5.564, 3.476, 7.845], [6.219, 0.589, 6.875], [2.446, 10.055, 8.785], [5.421, 3.94, 11.61], [5.647, 0.622, 10.118], [6.163, 3.412, 6.345], [1.375, 8.033, 5.341], [8.106, 8.834, 12.245], [6.668, 6.43, 9.862], [2.527, 9.655, 11.953], [8.824, 4.387, 7.163], [5.08, 5.548, 11.779], [8.145, 2.705, 11.604], [7.292, 1.156, 7.987], [10.446, 8.647, 12.051], [5.41, 6.345, 5.851], [4.108, 7.049, 9.751], [6.736, 7.254, 5.542], [10.321, 9.881, 9.936], [0.376, 8.959, 7.592], [8.032, 5.595, 7.843], [9.531, 3.603, 8.403], [0.558, 3.048, 8.425], [3.46, 4.846, 8.424], [6.916, 9.828, 6.141], [4.921, 3.076, 12.881], [7.047, 3.893, 11.446], [0.179, 8.973, 5.994], [4.008, 6.889, 5.157], [3.392, 2.081, 8.445], [5.607, 4.732, 5.527], [1.544, 5.625, 13.06], [7.649, 8.38, 6.333], [3.836, 6.4, 8.301], [9.908, 4.815, 6.022], [5.872, 1.86, 5.878], [9.108, 8.952, 10.713], [5.21, 6.528, 7.45], [1.554, 8.058, 10.025], [0.79, 3.102, 11.55], [7.77, 8.082, 7.943], [5.368, 6.742, 10.735], [9.037, 7.42, 10.019], [9.162, 8.438, 5.695], [3.307, 0.58, 7.823], [7.93, 6.84, 8.937], [1.598, 2.074, 12.576], [9.691, 3.161, 11.854], [0.934, 4.253, 5.917], [2.658, 5.035, 14.076], [4.21, 3.451, 8.709], [7.157, 0.685, 9.596], [7.859, 9.765, 9.996], [1.022, 9.266, 9.035], [6.518, 8.832, 12.691], [0.987, 2.714, 5.295], [4.633, 3.469, 10.278], [1.383, 4.032, 7.446], [1.86, 5.415, 5.283], [4.829, 0.07, 7.571], [1.04, 2.85, 9.958], [8.113, 1.801, 10.299], [2.594, 0.757, 6.368], [7.766, 3.491, 6.363], [7.669, 1.889, 12.927], [0.278, 0.039, 5.488], [2.464, 6.873, 5.754], [5.709, 10.201, 12.838], [0.528, 1.597, 7.677], [1.51, 8.347, 11.625], [1.073, 1.298, 6.147], [7.744, 6.739, 17.693], [0.105, 5.769, 13.784], [9.56, 7.519, 17.421], [2.444, 8.785, 22.422], [0.974, 8.788, 21.029], [9.866, 1.59, 17.516], [8.944, 8.796, 20.821], [2.446, 1.783, 22.421], [10.476, 10.483, 16.322], [1.832, 0.965, 16.942], [6.004, 8.711, 16.842], [1.298, 0.036, 22.843], [0.682, 10.473, 19.288], [2.445, 5.281, 22.419], [10.362, 3.534, 21.306], [4.034, 3.673, 15.863], [7.699, 5.286, 22.406], [3.743, 7.034, 22.792], [5.108, 7.035, 21.316], [1.111, 1.859, 18.659], [3.742, 0.034, 22.797], [10.406, 3.414, 19.225], [3.301, 9.456, 18.087], [5.364, 6.984, 19.244], [8.945, 1.785, 20.824], [9.459, 0.073, 14.598], [0.977, 5.284, 21.023], [5.106, 0.035, 21.319], [4.306, 7.738, 17.674], [8.726, 9.572, 17.091], [2.424, 3.332, 18.311], [3.584, 8.135, 15.795], [3.691, 8.789, 20.836], [7.793, 4.026, 18.172], [0.109, 7.176, 19.18], [5.209, 3.736, 18.908], [4.722, 0.865, 16.916], [6.22, 8.786, 21.023], [5.109, 3.534, 21.316], [4.159, 2.74, 17.523], [9.013, 7.487, 15.384], [6.222, 1.783, 21.029], [0.736, 8.773, 17.128], [10.364, 7.035, 21.305], [6.833, 0.008, 16.93], [8.995, 7.038, 22.774], [6.552, 0.033, 22.841], [7.697, 8.786, 22.408], [8.948, 5.287, 20.821], [6.385, 5.386, 18.542], [1.298, 3.535, 22.843], [8.994, 0.038, 22.784], [3.694, 1.782, 20.835], [3.601, 0.995, 14.324], [3.205, 10.153, 16.018], [5.319, 6.033, 16.766], [7.7, 1.784, 22.412], [10.36, 0.038, 21.309], [3.742, 3.531, 22.792], [6.98, 7.042, 15.714], [9.518, 5.02, 15.261], [6.222, 5.286, 21.022], [6.553, 3.539, 22.837], [1.301, 7.032, 22.837], [7.565, 5.267, 15.118], [8.993, 3.537, 22.777], [1.661, 8.632, 18.964], [3.694, 5.281, 20.836], [8.513, 2.39, 18.787], [0.976, 1.786, 21.027], [6.554, 7.037, 22.836], [10.418, 5.672, 16.957], [3.811, 5.616, 15.49], [4.542, 10.009, 11.183], [9.423, 8.696, 13.776], [8.568, 1.704, 14.503], [5.767, 1.428, 13.69], [1.473, 10.035, 14.794], [3.323, 3.101, 14.029], [2.121, 0.426, 13.291], [1.176, 5.306, 18.631], [9.591, 3.076, 15.061], [2.026, 7.07, 12.468], [5.533, 8.162, 11.521], [6.502, 7.949, 14.03], [6.978, 1.202, 15.356], [1.429, 4.56, 11.837], [7.111, 1.052, 18.535], [2.593, 6.856, 18.367]]}, "structure_after_r2SCAN": {"cell_angstrom": [10.5, 10.5, 28.0], "elements": "O O Si O Si O Si O O O O Si O Si O O Si O O O O O O Si O O O O Si O O O Si Si Si O O Si O O Si O Si O O Si Si O O Si O Si Si O Si Si O O O O O O O O O O O Si O O Si Si O O Hf Hf O O O Hf Hf O O O O Hf Hf O Hf O Hf Hf O O O O O O O Hf Hf O O O O O O O O O Hf Hf O O O Hf Hf O O Hf O Hf O O O O Hf O Hf Hf O Hf Hf O O O O O Hf O Hf O O O Mg Mg Mg Ga Mg O Mg Ga Mg O O O O O O O O", "tags": "00001100111011010101000000110000100001011011001110101111010001100100101011122122111212212221211121221111211112211212122221222111222112221212122111111111111111111", "positions_angstrom": [[2.664, 7.051, 7.374], [5.564, 3.476, 7.845], [6.219, 0.589, 6.875], [2.446, 10.055, 8.785], [5.474, 4.017, 11.556], [5.688, 0.72, 10.127], [6.163, 3.412, 6.345], [1.375, 8.033, 5.341], [8.139, 8.872, 12.204], [6.679, 6.455, 9.844], [2.555, 9.758, 11.854], [8.824, 4.387, 7.163], [5.127, 5.618, 11.762], [8.192, 2.787, 11.51], [7.292, 1.156, 7.987], [10.492, 8.708, 12.005], [5.41, 6.345, 5.851], [4.102, 7.069, 9.739], [6.736, 7.254, 5.542], [10.322, 9.922, 9.905], [0.376, 8.959, 7.592], [8.032, 5.595, 7.843], [9.531, 3.603, 8.403], [0.558, 3.048, 8.425], [3.46, 4.846, 8.424], [6.916, 9.828, 6.141], [5.009, 3.174, 12.845], [7.091, 3.964, 11.319], [0.179, 8.973, 5.994], [4.008, 6.889, 5.157], [3.392, 2.081, 8.445], [5.607, 4.732, 5.527], [1.589, 5.734, 12.944], [7.649, 8.38, 6.333], [3.836, 6.4, 8.301], [9.908, 4.815, 6.022], [5.872, 1.86, 5.878], [9.122, 8.978, 10.677], [5.21, 6.528, 7.45], [1.546, 8.076, 9.991], [0.822, 3.22, 11.492], [7.77, 8.082, 7.943], [5.381, 6.801, 10.699], [9.059, 7.434, 10.004], [9.162, 8.438, 5.695], [3.307, 0.58, 7.823], [7.948, 6.845, 8.929], [1.64, 2.228, 12.537], [9.724, 3.276, 11.78], [0.934, 4.253, 5.917], [2.688, 5.107, 13.95], [4.21, 3.451, 8.709], [7.191, 0.719, 9.588], [7.862, 9.786, 9.973], [1.019, 9.288, 9.018], [6.542, 8.874, 12.612], [0.987, 2.714, 5.295], [4.634, 3.51, 10.274], [1.383, 4.032, 7.446], [1.86, 5.415, 5.283], [4.829, 0.07, 7.571], [1.081, 2.86, 9.934], [8.191, 1.821, 10.252], [2.594, 0.757, 6.368], [7.766, 3.491, 6.363], [7.71, 1.996, 12.84], [0.278, 0.039, 5.488], [2.464, 6.873, 5.754], [5.776, 10.259, 12.808], [0.528, 1.597, 7.677], [1.552, 8.429, 11.575], [1.073, 1.298, 6.147], [7.79, 6.896, 17.583], [0.152, 5.902, 13.656], [9.595, 7.679, 17.261], [2.456, 9.001, 22.226], [0.985, 9.004, 20.833], [9.89, 1.77, 17.335], [8.956, 9.012, 20.626], [2.458, 1.999, 22.226], [10.518, 10.647, 16.186], [1.878, 1.12, 16.785], [6.051, 8.84, 16.656], [1.31, 0.252, 22.647], [0.713, 10.673, 19.088], [2.457, 5.497, 22.224], [10.374, 3.75, 21.111], [4.108, 3.797, 15.733], [7.71, 5.503, 22.21], [3.755, 7.25, 22.596], [5.12, 7.252, 21.121], [1.129, 2.065, 18.468], [3.754, 0.25, 22.601], [10.418, 3.617, 19.034], [3.364, 9.61, 17.923], [5.403, 7.203, 19.068], [8.957, 2.002, 20.628], [9.519, 0.21, 14.452], [0.988, 5.5, 20.828], [5.118, 0.251, 21.123], [4.333, 7.888, 17.482], [8.777, 9.726, 16.95], [2.47, 3.502, 18.137], [3.615, 8.286, 15.616], [3.702, 9.005, 20.64], [7.791, 4.186, 17.996], [0.148, 7.371, 19.01], [5.235, 3.913, 18.765], [4.776, 1.011, 16.762], [6.232, 9.003, 20.827], [5.121, 3.75, 21.12], [4.212, 2.88, 17.388], [9.026, 7.62, 15.25], [6.234, 2.0, 20.834], [0.784, 8.934, 16.964], [10.375, 7.252, 21.109], [6.872, 0.132, 16.805], [9.007, 7.255, 22.579], [6.564, 0.249, 22.645], [7.709, 9.003, 22.212], [8.96, 5.504, 20.626], [6.42, 5.573, 18.43], [1.31, 3.752, 22.647], [9.005, 0.254, 22.589], [3.706, 1.998, 20.64], [3.658, 1.108, 14.176], [3.25, 10.302, 15.859], [5.36, 6.157, 16.63], [7.712, 2.0, 22.216], [10.372, 0.254, 21.113], [3.754, 3.747, 22.596], [7.019, 7.121, 15.584], [9.567, 5.138, 15.123], [6.234, 5.503, 20.826], [6.565, 3.755, 22.642], [1.312, 7.249, 22.642], [7.62, 5.345, 15.026], [9.005, 3.753, 22.582], [1.704, 8.822, 18.786], [3.706, 5.498, 20.64], [8.535, 2.56, 18.591], [0.988, 2.003, 20.831], [6.566, 7.253, 22.64], [10.458, 5.832, 16.8], [3.885, 5.742, 15.307], [4.579, 10.089, 11.16], [9.492, 8.817, 13.693], [8.638, 1.844, 14.388], [5.834, 1.52, 13.609], [1.513, 10.166, 14.658], [3.368, 3.191, 13.918], [2.151, 0.553, 13.167], [1.209, 5.502, 18.456], [9.699, 3.202, 14.92], [2.126, 7.181, 12.418], [5.556, 8.252, 11.42], [6.445, 7.908, 13.885], [7.067, 1.338, 15.266], [1.446, 4.697, 11.701], [7.145, 1.2, 18.399], [2.621, 7.032, 18.198]]}, "run_times": ["melt and quench of 2 cells with the learned potential PET-MAD, 64 runs (161 atoms): 2,047 to 5,762 s each on 4 vCPUs (AMD EPYC, Intel Xeon).", "r²SCAN relaxation, 128 runs (161 atoms): 95 to 1,109 s each on 16 vCPUs (AMD EPYC, Intel Xeon).", "HSE06 single point, 4 runs (161 atoms): 437 to 727 s each on 16 vCPUs (AMD EPYC, Intel Xeon)."]}